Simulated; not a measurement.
{"formula": "BiHgN", "space_group": "P-1", "property": "surface energy and work function", "of": {"face": "(0 0 1)", "terminations": ["N, with Hg at 0.14 Å beneath it as cut", "Bi, with Bi at 0.57 Å and N at 2.55 Å beneath it as cut"]}, "method": {"name": "r²SCAN+rVV10 on a slab", "program": "dft", "known_error": "In our r²SCAN tests, work functions were 0.2 eV too low on average and up to 0.7 (37 faces of 16 crystals), and five elements' mean surface energies within 21% of measurement; compounds' are untested."}, "notes": ["The surface stress is rough: in our test on one face of a metal, it went from 0.8 to 1.9 N/m with the mesh and the thickness.", "Layers, chains or molecules can stay where the learned potential left them, with forces under the limit, so the outer atoms' moves are unsure.", "The cut breaks 9.4 Bi–Hg (3.07 to 3.25 Å) bonds per nm², for the two new faces together.", "The slab's two sides differ, so its energy and stress are their means, and any pair of numbers is in the order of the terminations.", "The slab is bare and stoichiometric. A learned potential (PET-OMat) chose its cut and starting positions, from which r²SCAN+rVV10 relaxed it, with its middle held. A reconstruction may have been missed, and no other thickness was tried.", "The values leave out spin–orbit coupling."], "caution": "Some of these results are doubtful; see the notes after them.", "structure": {"cell": {"a": 3.345, "b": 9.539, "c": 11.54, "alpha": 80.81, "beta": 92.31, "gamma": 84.49}, "sites": [["Bi", "2i", -0.2078, 0.3354, 0.2781], ["Bi", "2i", 0.3312, 0.3454, 0.7722], ["Hg", "2i", 0.1153, 0.3407, 0.5223], ["Hg", "2i", 0.247, 0.3544, 0.035], ["N", "2i", 0.0224, 0.9971, 0.0477], ["N", "2i", 0.4781, 0.0031, 0.4523]], "relaxed_in": "r²SCAN+rVV10", "starting_structure": "a calculated one from the Alexandria database", "slab": {"atoms": 24, "thickness_A": 22.7, "surface_cell": {"a": 3.35, "b": 9.54, "gamma": 95.5}}}, "values": {"mean_surface_energy_J_per_m2": 0.26, "work_function_eV": [4.55, 4.2], "mean_tensile_surface_stress_averaged_over_directions_N_per_m": 0.3, "outer_atoms_move_out_from_slab_middle_A": [{"N": -0.9}, {"Bi": -0.04}]}, "ground_state": {"method": "r²SCAN+rVV10", "program": "dft", "energy_above_hull_meV_per_atom": 128, "magnetic_order": "none"}, "notes_on_the_results": {"notes": ["Relaxing moves N atoms by up to 1.1 Å, so the values are of a face that has rearranged, and may no longer end as it was cut.", "The final run, on a finer mesh than the relaxation's, leaves forces of up to 0.12 eV/Å, so the moves are rough.", "Another cut of this face, which the learned potential puts about as low or lower, wasn't calculated to the end or failed a check.", "The remaining notes are on the crystal's structure and ground state.", "The crystal's relaxation moved far from the starting structure.", "Spin–orbit coupling takes the ground state's density of states at the Fermi level from 0.17 to 0.26 per eV per atom."]}, "run_times": {"this_property": ["The learned potential PET-OMat, first guess at the structure, which DFT may not use (12 atoms): 17 s on 4 vCPUs (AMD EPYC).", "The learned potential PET-OMat, screening and relaxations of candidate slabs, 3 runs (at most 112 atoms): from 96 s (1 face) to 12 min (13 faces) on 16 vCPUs, summing to 15 min.", "r²SCAN+rVV10 relaxation in a fixed cell, 6 runs (cell with vacuum): from 3.7 min (24 atoms, 44 k-points, 14 steps) to 10 min (48 atoms, 18 k-points, 20 steps) on 16 vCPUs, summing to 35 min.", "r²SCAN+rVV10 single point, 10 runs: from 55 s (12 atoms, 595 k-points) to 3.2 min (48 atoms, 36 k-points, cell with vacuum) on 16 vCPUs, summing to 15 min.", "Together these used 17 vCPU-hours.", "These runs were for 6 cuts of its faces together."]}}